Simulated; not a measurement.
{"formula": "RbAg2Br3", "space_group": "Cmcm", "property": "refractive index and optical absorption", "method": {"name": "r²SCAN+rVV10 by independent particles, moved to HSE06's gap, without excitons, local fields, phonons or spin–orbit coupling", "program": "dft", "known_error": "In our tests on 54 crystals with direct gaps over 1.2 eV, it missed the refractive index measured below the gap by 3% on average, while Abbe numbers were about a quarter too high, and absorption near the edge was often only half the measured."}, "notes": ["The onsets share the error of HSE06's gap. In our tests on 80 compounds of Cu or Ag, HSE06 missed the measured gap by 0.35 eV on average, and was usually too narrow.", "The remaining notes are on the crystal's structure and ground state.", "r²SCAN+rVV10 puts Cu's and Ag's filled d levels too high, so such a compound's gap is typically 1 to 2 eV too narrow, and can close."], "caution": "Some of these results are doubtful; see the notes after them.", "structure": {"cell": {"a": 10.034, "b": 13.369, "c": 5.64}, "sites": [["Rb", "4c", 0, 0.2175, 0.25], ["Ag", "8e", 0.3094, 0, 0], ["Br", "4c", 0, 0.6139, 0.25], ["Br", "8g", 0.1969, 0.8553, 0.25]], "relaxed_in": "r²SCAN+rVV10", "starting_structure": "a calculated one from the Alexandria database"}, "values": {"refractive_index_at_long_wavelengths": 1.88, "electronic_permittivity": 3.54, "refractive_index_at_589_nm": 1.94, "refractive_index_at_589_nm_by_polarisation": {"along a": 1.93, "along b": 1.97, "along c": 1.92}, "birefringence_at_long_wavelengths": 0.045, "birefringence_at_589_nm": 0.05, "abbe_number": 19, "onset_of_direct_absorption_at_1_per_μm_eV": 3.27, "onset_above_band_gap_eV": 0.09, "onset_of_direct_absorption_at_10_per_μm_eV": 4.19, "direct_absorption_at_589_nm_per_μm": 0, "efficiency_of_an_ideal_solar_cell_0.5_μm_thick_by_direct_absorption_percent": 2.3}, "ground_state": {"method": "r²SCAN+rVV10", "program": "dft", "energy_above_hull_meV_per_atom": 40, "magnetic_order": "none"}, "notes_on_the_results": {"notes": ["Every transition is moved up by 0.79 eV, which makes the least direct gap 3.18 eV, as in HSE06. That is also its band gap.", "The transition across r²SCAN+rVV10's least direct gap, at Γ, is allowed: its Kane energy 2|p|²/m is 1.26 eV, as a mean over polarisations (3.8 along a, 0.00 along b and 0.00 along c).", "Some polarisation reaches 1 per μm at 3.19 eV, and at 3.59 eV all of them do, a spread of 0.40 eV. By axis, it is first reached at 3.19 eV along a, 3.59 eV along b and 3.45 eV along c.", "Up to 10 eV, the mean ε₂, smoothed by 0.1 eV, has peaks of 2.1 at 6.1 eV and 5.4 at 8.4 eV.", "Sunlight (AM1.5G) offers 1.1 mA/cm² above the band gap of 3.18 eV, of which a film 500 nm thick on a mirror, with no reflection at its front, absorbs 0.9. With only the radiative loss of a perfect absorber with that gap, a film's efficiency would be 2.3%.", "Spin–orbit coupling, which is left out, narrows the band gap by 0.05 eV, and may move the onsets by as much."]}, "run_times": {"this_property": ["HSE06 single point with band energies (12 atoms, 36 k-points, bands at 4 k-points): 28 s on 16 vCPUs (Intel Xeon).", "r²SCAN+rVV10 single point with independent-particle optics (12 atoms, 54 k-points, 134 bands, k·p interpolation between the k-points): 2.2 min on 4 vCPUs (Intel Xeon).", "r²SCAN+rVV10 single point with independent-particle optics (12 atoms, 54 k-points, 1 k-point for the optics, 24 empty bands): 64 s on 4 vCPUs (Intel Xeon).", "Together these used 20 vCPU-minutes."]}}